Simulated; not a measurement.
{"material": "amorphous Ge₃₅Sb₁₄Se₅₁", "family": "infrared chalcogenide glasses", "design": {"base": "Se", "second": "Ge", "second_percent": 35, "third": "Sb", "third_percent": 14, "fourth": null, "fourth_percent": 0}, "nominal_atomic_percent": {"Ge": 35.0, "Sb": 14.0, "Se": 51.0}, "method": "One cell of this glass, which learned potentials quenched from the melt and DFT then relaxed. One cell's values scatter about the glass's. The melts were cooled under a load, which was chosen to bring six trial glasses near their measured densities. So fast a quench leaves more disorder than a real glass has, and the composition may really crystallise or unmix. VASP then calculated the cells in r²SCAN+rVV10 at one k-point, without spin. A learned potential proposes how the ions follow a strain or a field, and directions in which it slides are pinned. That can leave one cell's modulus a fifth too high. The moduli are Voigt's averages, an upper bound. Neighbours are counted within 0.4 Å of the sum of their covalent radii but not across four-membered rings, and their means are over the atoms. The mean bond length averages each kind of bond's median. The formation energy is from the elements' crystals and molecules, with no correction. The electrons' responses are plain r²SCAN's. The spectrum is of independent electrons on a finer mesh, with the empty bands raised by HSE06's shift. Tauc's line is fitted where α is 100,000 to 400,000 per cm. The index is at 1550 nm, from that spectrum alone. The index leaves out the defects' absorption, below the Tauc gap or under 0.25 eV in r²SCAN. A nearly gapless cell's index can be a fifth from the others'.", "check_against_measurements": {"summary": "Against measurements on chalcogenide films and glasses, this method's mean error, and its root-mean-square error in a change, were: density 3% low and 4% (32 cases, and 1 with no value); Young's modulus 14% low and 20% (32 cases); index 7% high and 11% (18 cases); dielectric constant κ 4% high and 24% (8 cases, and 2 with no value); Tauc gap 22% low and 29% (27 cases). Over amorphous materials of all sorts, they were 1% high and 2% for 50 bond lengths, and 1% high and 13% for 53 coordination numbers. Between like materials the Tauc gap did no better than predicting no change. There were too few cases to judge dielectric constant κ. No formation energy or thermal conductivity was compared.", "properties": {"density": {"bar": "met", "least_change_taken_as_resolved": "10%"}, "Young's modulus": {"bar": "missed, with an error in a change of 20%, against a bar of 13% and 44% for predicting no change", "least_change_taken_as_resolved": "22%"}, "refractive index": {"bar": "missed, with an error in a change of 11%, against a bar of 3.5% and 22% for predicting no change", "least_change_taken_as_resolved": "13%"}, "mean bond length": {"bar": "missed, with an error in a change of 2.7% among films, against a bar of 2% and 22% for predicting no change", "least_change_taken_as_resolved": "4%"}, "mean coordination number": {"bar": "missed, with an error in a change of 13% (15% among films), against a bar of 10% and 69% for predicting no change", "least_change_taken_as_resolved": "17%"}}, "failed": {"Tauc gap, between like materials": "an error in a change of 29%, against a bar of 9% and 24% for predicting no change"}}, "atoms_in_the_cell": {"Ge": 35, "Sb": 14, "Se": 51}, "density_g_per_cm3": 4.927, "youngs_modulus_gpa": 28.793, "mean_coordination": 2.94, "mean_bond_length_angstrom": 2.519, "formation_energy_ev_per_atom": -0.128, "bulk_modulus_gpa": 22.514, "shear_modulus_gpa": 11.187, "failures": [], "structure_from_the_learned_potential": {"cubic_cell_side_angstrom": 14.053, "positions_angstrom": {"Ge": [[3.633, 9.753, 3.896], [2.834, 6.493, 13.072], [13.246, 4.891, 1.081], [1.553, 13.136, 11.635], [4.318, 7.511, 9.884], [4.911, 2.945, 10.581], [10.313, 10.441, 1.364], [10.086, 4.612, 10.548], [13.0, 5.459, 4.824], [10.071, 13.057, 8.063], [12.005, 3.232, 4.133], [8.442, 13.554, 13.146], [7.457, 1.151, 11.624], [7.463, 9.815, 1.909], [8.137, 1.815, 9.304], [4.062, 6.608, 5.65], [3.13, 1.607, 5.841], [0.441, 10.849, 2.562], [2.202, 0.507, 9.655], [11.982, 5.537, 9.281], [7.237, 2.952, 13.321], [3.196, 13.813, 7.48], [1.465, 3.204, 3.102], [9.052, 4.282, 5.676], [6.499, 12.643, 0.45], [6.536, 1.456, 7.315], [0.833, 7.922, 10.544], [13.994, 12.469, 8.586], [11.908, 7.627, 7.992], [9.698, 13.232, 2.528], [4.923, 7.501, 1.198], [11.63, 7.708, 12.084], [3.206, 13.193, 2.753], [9.495, 0.596, 4.642], [0.369, 5.516, 6.808]], "Sb": [[10.836, 6.958, 5.604], [0.135, 2.74, 11.872], [11.154, 9.483, 4.233], [11.197, 9.332, 9.914], [8.729, 7.93, 9.318], [4.061, 13.767, 0.179], [10.352, 12.254, 11.848], [7.047, 5.013, 2.645], [7.166, 9.475, 11.189], [9.75, 3.699, 0.001], [4.049, 3.004, 0.976], [13.078, 8.008, 0.426], [5.304, 10.966, 9.556], [5.981, 9.604, 7.052]], "Se": [[7.347, 5.949, 4.991], [7.615, 2.102, 5.224], [13.194, 2.54, 2.128], [5.684, 8.616, 3.413], [0.788, 13.158, 3.006], [13.018, 10.708, 0.644], [2.397, 2.793, 10.28], [11.699, 1.269, 5.416], [10.705, 8.037, 2.039], [0.957, 2.419, 5.398], [7.288, 12.545, 2.721], [9.891, 9.952, 13.018], [12.034, 11.833, 7.397], [5.168, 0.579, 11.286], [1.354, 8.464, 13.012], [13.256, 5.969, 11.27], [13.199, 3.901, 8.141], [13.999, 0.756, 8.877], [2.664, 8.648, 5.707], [0.194, 7.757, 7.663], [8.072, 4.224, 9.331], [0.457, 0.559, 13.205], [8.867, 12.748, 6.065], [4.369, 5.232, 2.524], [5.174, 4.202, 12.836], [2.946, 11.786, 12.975], [10.655, 2.657, 11.825], [7.348, 7.036, 0.93], [3.141, 9.5, 9.684], [1.269, 4.34, 13.763], [2.649, 5.181, 7.1], [9.611, 6.249, 12.293], [5.759, 7.347, 11.727], [4.695, 2.987, 7.127], [5.963, 10.33, 0.061], [8.558, 9.382, 7.164], [5.571, 7.088, 7.847], [0.045, 11.484, 10.76], [0.554, 5.749, 3.042], [2.567, 5.997, 10.513], [2.43, 9.733, 1.855], [4.143, 1.21, 3.7], [9.88, 3.896, 3.32], [6.432, 1.92, 1.294], [10.391, 1.287, 8.652], [4.228, 11.921, 4.508], [8.678, 12.135, 9.806], [9.776, 0.843, 0.598], [5.568, 13.334, 7.274], [13.715, 9.537, 4.39], [1.769, 11.925, 7.102]]}}, "structure_relaxed_by_dft": {"cubic_cell_side_angstrom": 14.075, "positions_angstrom": {"Ge": [[3.58, 9.716, 3.982], [2.775, 6.556, 13.085], [13.402, 4.913, 1.074], [1.55, 13.188, 11.738], [4.26, 7.637, 9.957], [4.82, 3.045, 10.607], [10.81, 11.226, 1.763], [10.061, 4.726, 10.401], [13.189, 5.334, 4.842], [9.991, 13.126, 7.963], [12.187, 3.142, 4.081], [8.442, 13.466, 12.869], [7.459, 1.177, 11.468], [7.438, 9.377, 1.869], [8.076, 1.874, 9.116], [3.961, 6.654, 5.797], [3.322, 1.434, 5.667], [0.373, 10.903, 2.75], [2.212, 0.464, 9.686], [11.93, 5.845, 9.24], [7.247, 3.015, 13.136], [3.156, 13.66, 7.421], [1.573, 3.109, 3.014], [9.406, 4.442, 5.64], [6.617, 12.528, 0.355], [6.628, 1.351, 7.078], [0.773, 8.132, 10.682], [13.898, 12.455, 8.763], [11.784, 7.932, 7.824], [9.709, 13.509, 2.28], [4.658, 7.225, 1.433], [11.56, 7.728, 12.365], [3.276, 13.066, 2.686], [9.722, 0.527, 4.575], [0.375, 5.585, 6.935]], "Sb": [[11.078, 6.807, 5.43], [0.122, 2.726, 12.013], [10.719, 9.414, 3.918], [11.117, 9.428, 10.285], [8.713, 8.068, 9.394], [4.171, 13.704, 0.149], [10.384, 12.082, 11.627], [7.188, 4.919, 2.747], [7.219, 9.536, 11.387], [9.709, 3.899, 13.834], [4.149, 2.8, 1.029], [12.842, 7.996, 0.744], [5.417, 11.081, 9.731], [5.937, 9.771, 7.179]], "Se": [[7.465, 5.91, 5.035], [7.83, 1.973, 5.022], [13.33, 2.5, 2.033], [5.543, 8.424, 3.522], [0.887, 13.177, 3.24], [13.072, 10.883, 0.743], [2.296, 2.798, 10.34], [11.954, 1.09, 5.28], [10.526, 7.699, 1.935], [1.153, 2.426, 5.32], [7.466, 12.642, 2.595], [9.822, 10.467, 13.787], [11.938, 11.782, 7.607], [5.116, 0.684, 11.367], [1.301, 8.474, 13.155], [13.172, 6.154, 11.341], [13.137, 4.045, 8.267], [13.944, 0.72, 9.037], [2.455, 8.627, 5.728], [0.149, 7.795, 7.783], [8.083, 4.324, 9.144], [0.529, 0.612, 13.392], [9.082, 12.639, 5.8], [4.521, 4.922, 2.733], [5.194, 4.265, 12.833], [2.998, 11.766, 12.985], [10.643, 2.76, 11.668], [7.103, 6.939, 0.892], [3.195, 9.697, 9.807], [1.373, 4.382, 13.766], [2.637, 5.103, 7.192], [9.499, 6.246, 12.307], [5.708, 7.476, 11.807], [4.859, 2.954, 6.878], [5.842, 10.263, 0.186], [8.484, 9.429, 7.175], [5.547, 7.209, 7.957], [0.021, 11.474, 10.943], [0.735, 5.661, 3.044], [2.488, 6.116, 10.5], [2.303, 9.731, 1.978], [4.332, 1.102, 3.439], [10.073, 3.773, 3.256], [6.619, 1.937, 1.131], [10.34, 1.357, 8.447], [4.334, 11.88, 4.504], [8.51, 12.294, 9.63], [9.871, 0.79, 0.266], [5.64, 13.269, 7.338], [13.305, 9.521, 4.347], [1.513, 11.752, 7.275]]}}, "run_times": ["melt and quench on a learned NEP in LAMMPS, and an anneal on PET-MAD-S 1.6, 6 runs (100 atoms): 709 to 1,558 s each on 4 vCPUs (AMD EPYC, Intel Xeon).", "r²SCAN+rVV10 relaxation in VASP, 6 runs (100 atoms): 361 to 1,157 s each on 16 vCPUs (AMD EPYC, Intel Xeon).", "r²SCAN response to a field in VASP, 4 runs (100 atoms): 1,223 to 2,411 s each on 16 vCPUs (AMD EPYC, Intel Xeon).", "r²SCAN+rVV10 force constants in VASP, 4 runs (100 atoms): 436 to 1,068 s each on 16 vCPUs (AMD EPYC, Intel Xeon).", "r²SCAN+rVV10 elastic constants in VASP, 6 runs (100 atoms): 598 to 1,252 s each on 16 vCPUs (AMD EPYC, Intel Xeon).", "HSE06 levels in VASP, 4 runs (100 atoms): 129 to 247 s each on 16 vCPUs (AMD EPYC, Intel Xeon).", "r²SCAN optical spectrum in VASP, 4 runs (100 atoms): 322 to 599 s each on 16 vCPUs (AMD EPYC, Intel Xeon)."]}